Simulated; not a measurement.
{"material": "ScAl₃ on 3C-SiC(110)", "family": "contacts to silicon carbide", "design": {"semiconductor": "3C-SiC", "face": "(110)", "contact": "ScAl3"}, "name": "ScAl₃ on 3C-SiC(110)", "semiconductor": "3C-SiC", "semiconductor_face": "(110)", "contact": "ScAl3", "contact_structure": "Cu₃Au type", "contact_space_group": "Pm-3m", "spin": "none, so any magnetic order is left out", "terminating_element": null, "segregated_element": null, "method": "Periodic cells of alternating semiconductor and contact, each with two interfaces and its own orientation of the contact, which takes the strain. The learned potential PET-MAD chose each cell's endings and arrangement. Our DFT code then relaxed all but the semiconductor's middle in r²SCAN (PAW, 480 eV). A barrier joins r²SCAN's Fermi level to the bulk's HSE06 band edges through the electrostatic potential in that middle, with spin–orbit coupling in the valence edge. It and the interface energy are means of the cell's two interfaces. The interface energy is against the bulk semiconductor and the strained contact, whose strain energy is the learned potential's, at the chemical potentials given, which are in the middle of any range that is left free, and against the pure element for any added atoms. That with no reservoir has each cell at the potentials that favour it least, of those that the two crystals allow. A relaxation has settled once its forces are under 0.12 eV/Å and the next step promises under 0.03 eV, or once they are under 0.35 eV/Å and two steps have gained under 0.03 eV.", "check_against_measurements": {"summary": "This method failed its comparison with measurements on such contacts. Against 8 published barriers of cleanly laid or reacted contacts on bare 6H-SiC, it was 0.39 eV off (root mean square), and 0.18 eV too high on average. Seven more, on oxygen-covered 3C-SiC, were 0.71 eV too low. Over all 15, the difference between two contacts was 0.51 eV off, which is worse than the 0.41 eV of predicting none, and had the right sign in only 12 of 23 pairs that differ by 0.2 eV or more. Most compounds, and interface energies, are unchecked. The calculated gaps are 0.11 to 0.14 eV under the measured ones in Hara's thesis (Kyoto University). So these values are this method's, and aren't known to be a real contact's.", "properties": {}}, "notes": ["with one cell, the barrier is that of the arrangement found, and another search could give a different one", "every interface is clean and at 0 K; the search lets the outer 3 to 4 Å of each crystal mix, which for a reactive metal can take up most or all of the contact, as that may be only 11 Å thick", "the search is short and can miss the lowest arrangement, and the barriers have no image lowering or band bending", "the k-mesh is shifted to leave out the zone's centre, so states at a band's very edge aren't sampled; a negative barrier means that the Fermi level lies in the band, and its size is rough", "VASP supplied the band edges' small steps from the k-mesh to the true extrema, and the spin–orbit shift"], "electron_barrier_eV": 0.55, "hole_barrier_eV": 1.67, "hse06_band_gap_eV": 2.22, "interface_energy_J_per_m2": 1.64, "interface_energy_with_no_reservoir_J_per_m2": 2.04, "values_are": "means over the cells", "cells_without_a_result": 0, "barrier_standard_error_eV": 0.27, "barrier_standard_error_is": "from the 0.27 eV by which such a contact's cells usually scatter", "chemical_potentials_against_the_elements_eV": {"Si": -0.36, "C": -0.36, "Sc": -0.98, "Al": -0.33}, "cells": [{"contact_face": "(100)", "contact_strains_percent": [6.6, 0.5], "area_angstrom2": 53.6, "formula": "C50Al30Sc12Si48", "electron_barrier_eV": 0.55, "hole_barrier_eV": 1.67, "interface_energy_J_per_m2": 1.64, "k_mesh": [6, 4, 1], "largest_force_eV_per_angstrom": 0.105, "relaxation_settled": true, "thickest_mixed_layer_angstrom": 0.2, "contact_atoms": 42, "contact_atoms_over_3.6_angstrom_from_the_semiconductors": 28, "structure_from_the_learned_potential": {"lattice_angstrom": [[-6.157, 0.0, 0.0], [-3.079, -8.707, 0.0], [-1.527, -3.531, 32.807]], "species": ["Al", "Al", "Al", "Al", "Al", "Al", "Sc", "Al", "Sc", "Sc", "Al", "C", "Al", "C", "C", "C", "Si", "Si", "Si", "Si", "C", "Si", "C", "Si", "C", "Si", "Si", "C", "C", "Si", "C", "Si", "C", "Si", "C", "Si", "C", "Si", "C", "Si", "C", "Si", "C", "Si", "C", "Si", "C", "Si", "C", "Si", "C", "Si", "C", "Si", "C", "Si", "C", "Si", "C", "Si", "C", "Si", "C", "Si", "C", "Si", "C", "Si", "C", "Si", "C", "Si", "C", "Si", "C", "Si", "C", "Si", "C", "Si", "C", "Si", "C", "Si", "C", "Si", "C", "Si", "C", "Si", "C", "Si", "C", "C", "C", "Si", "C", "Si", "Si", "C", "Si", "Si", "Si", "C", "Si", "Si", "C", "C", "C", "C", "Al", "Sc", "Al", "Sc", "Al", "Sc", "Al", "Al", "Al", "Al", "Al", "Al", "Sc", "Sc", "Sc", "Al", "Al", "Al", "Al", "Al", "Al", "Al", "Al", "Al", "Sc", "Sc", "Sc", "Al", "Al", "Al"], "cartesian_positions_angstrom": [[-7.763, -7.591, -12.566], [-4.74, -7.535, -12.412], [-7.718, -4.538, -12.416], [-4.642, -4.539, -12.381], [-4.738, -1.704, -12.37], [-1.656, -1.713, -12.314], [-2.966, -6.181, -10.678], [-6.197, -5.995, -10.522], [-6.191, -3.206, -10.335], [-3.426, -0.114, -10.329], [-0.329, -0.254, -10.323], [-4.74, -7.412, -10.193], [-3.107, -3.536, -10.067], [-6.173, -1.197, -8.544], [-3.083, -5.384, -8.54], [-6.132, -5.364, -8.521], [-4.624, -6.487, -8.478], [-7.679, -6.429, -8.404], [-1.64, -2.167, -8.383], [-4.558, -2.172, -8.376], [-3.102, -1.066, -8.379], [-6.16, -0.029, -6.991], [-4.602, -7.618, -6.97], [-6.156, -4.34, -6.954], [-7.709, -7.618, -6.946], [-3.081, -4.368, -6.941], [-6.157, -8.685, -6.926], [-1.548, -3.285, -6.885], [-4.615, -3.285, -6.882], [-7.703, -6.533, -5.386], [-6.158, -1.082, -5.411], [-4.614, -6.536, -5.396], [-3.077, -1.072, -5.379], [-4.614, -2.168, -5.372], [-6.158, -5.452, -5.411], [-1.543, -2.171, -5.373], [-3.081, -5.452, -5.394], [-6.157, -4.354, -3.848], [-7.696, -7.619, -3.848], [-3.079, -4.354, -3.848], [-4.618, -7.619, -3.848], [-3.079, 0.0, -3.848], [-4.618, -3.265, -3.848], [0.0, 0.0, -3.848], [-1.539, -3.265, -3.848], [-4.618, -2.177, -2.309], [-6.157, -5.442, -2.309], [-1.539, -2.177, -2.309], [-3.079, -5.442, -2.309], [-4.618, -6.531, -2.309], [-3.079, -1.088, -2.309], [-7.696, -6.531, -2.309], [-6.157, -1.088, -2.309], [-3.079, 0.0, -0.77], [-4.618, -3.265, -0.77], [0.0, 0.0, -0.77], [-1.539, -3.265, -0.77], [-3.079, -4.354, -0.77], [-4.618, -7.619, -0.77], [-6.157, -4.354, -0.77], [-7.696, -7.619, -0.77], [-4.618, -6.531, 0.77], [-3.079, -1.088, 0.77], [-7.696, -6.531, 0.77], [-6.157, -1.088, 0.77], [-1.539, -2.177, 0.77], [-3.079, -5.442, 0.77], [-4.618, -2.177, 0.77], [-6.157, -5.442, 0.77], [-3.079, -4.354, 2.309], [-4.618, -7.619, 2.309], [-6.157, -4.354, 2.309], [-7.696, -7.619, 2.309], [0.0, 0.0, 2.309], [-1.539, -3.265, 2.309], [-3.079, 0.0, 2.309], [-4.618, -3.265, 2.309], [-1.539, -2.177, 3.848], [-3.079, -5.442, 3.848], [-4.618, -2.177, 3.848], [-6.157, -5.442, 3.848], [-7.696, -6.531, 3.848], [-6.157, -1.088, 3.848], [-4.618, -6.531, 3.848], [-3.079, -1.088, 3.848], [0.004, 0.005, 5.376], [-1.54, -3.27, 5.41], [-3.082, 0.003, 5.377], [-4.62, -3.269, 5.389], [-6.153, -4.357, 5.395], [-7.694, -7.611, 5.377], [-3.084, -4.353, 5.384], [-4.618, -7.617, 5.409], [-6.153, -1.104, 6.896], [-3.089, -1.103, 6.899], [-7.695, -6.519, 6.922], [-3.084, -5.455, 6.933], [-4.619, -2.194, 6.947], [-1.54, -2.157, 6.958], [-6.148, -5.451, 6.957], [-4.621, -6.557, 6.983], [-3.061, -4.267, 8.384], [-9.181, -8.69, 8.384], [-7.717, -7.595, 8.394], [-6.248, -8.686, 8.391], [-6.163, -4.312, 8.458], [-4.619, -3.258, 8.476], [-1.518, -3.194, 8.508], [-4.631, -7.699, 8.55], [-6.257, -5.178, 10.199], [-4.915, -6.697, 10.306], [-8.024, -6.582, 10.337], [-4.65, -1.018, 10.327], [-1.568, -0.951, 10.367], [-1.558, -3.752, 10.511], [-4.514, -3.839, 10.623], [-6.253, -8.14, 12.328], [-3.19, -8.14, 12.372], [-6.248, -5.262, 12.396], [-6.203, -2.292, 12.414], [-3.076, -2.287, 12.442], [-3.149, -5.299, 12.534], [-4.687, -3.776, 14.391], [-1.606, -0.872, 14.429], [-7.752, -6.716, 14.41], [-1.599, -3.778, 14.411], [-4.685, -0.878, 14.399], [-4.691, -6.713, 14.4], [-6.224, -5.234, 16.386], [-3.146, -2.329, 16.422], [-3.152, -8.138, 16.414], [-6.218, -2.332, 16.416], [-6.22, -8.144, 16.418], [-3.144, -5.24, 16.388], [-4.669, -3.822, 18.389], [-1.609, -0.868, 18.433], [-7.761, -6.675, 18.388], [-1.614, -3.815, 18.411], [-4.676, -0.874, 18.412], [-4.684, -6.678, 18.422]]}, "structure_relaxed_in_r2scan": {"lattice_angstrom": [[-6.157, 0.0, 0.0], [-3.079, -8.707, 0.0], [-1.519, -3.538, 32.82]], "species": ["Al", "Al", "Al", "Al", "Al", "Al", "Sc", "Al", "Sc", "Sc", "Al", "C", "Al", "C", "C", "C", "Si", "Si", "Si", "Si", "C", "Si", "C", "Si", "C", "Si", "Si", "C", "C", "Si", "C", "Si", "C", "Si", "C", "Si", "C", "Si", "C", "Si", "C", "Si", "C", "Si", "C", "Si", "C", "Si", "C", "Si", "C", "Si", "C", "Si", "C", "Si", "C", "Si", "C", "Si", "C", "Si", "C", "Si", "C", "Si", "C", "Si", "C", "Si", "C", "Si", "C", "Si", "C", "Si", "C", "Si", "C", "Si", "C", "Si", "C", "Si", "C", "Si", "C", "Si", "C", "Si", "C", "Si", "C", "C", "C", "Si", "C", "Si", "Si", "C", "Si", "Si", "Si", "C", "Si", "Si", "C", "C", "C", "C", "Al", "Sc", "Al", "Sc", "Al", "Sc", "Al", "Al", "Al", "Al", "Al", "Al", "Sc", "Sc", "Sc", "Al", "Al", "Al", "Al", "Al", "Al", "Al", "Al", "Al", "Sc", "Sc", "Sc", "Al", "Al", "Al"], "cartesian_positions_angstrom": [[-7.739, -7.537, -12.557], [-4.762, -7.499, -12.417], [-7.726, -4.543, -12.414], [-4.62, -4.536, -12.372], [-4.725, -1.687, -12.418], [-1.669, -1.69, -12.345], [-2.946, -6.202, -10.639], [-6.191, -5.979, -10.517], [-6.189, -3.141, -10.352], [-3.433, -0.12, -10.322], [-0.334, -0.252, -10.351], [-4.754, -7.424, -10.204], [-3.124, -3.576, -10.037], [-6.174, -1.221, -8.571], [-3.075, -5.387, -8.536], [-6.121, -5.357, -8.514], [-4.624, -6.479, -8.476], [-7.658, -6.465, -8.43], [-1.663, -2.178, -8.402], [-4.549, -2.19, -8.382], [-3.111, -1.049, -8.367], [-6.157, -0.036, -7.003], [-4.601, -7.62, -6.975], [-6.154, -4.335, -6.948], [-7.712, -7.62, -6.938], [-3.08, -4.369, -6.931], [-6.161, -8.681, -6.914], [-1.55, -3.283, -6.886], [-4.612, -3.281, -6.869], [-7.706, -6.535, -5.388], [-6.158, -1.083, -5.415], [-4.612, -6.536, -5.399], [-3.075, -1.072, -5.372], [-4.612, -2.168, -5.372], [-6.16, -5.453, -5.407], [-1.543, -2.174, -5.378], [-3.081, -5.451, -5.389], [-6.157, -4.354, -3.848], [-7.696, -7.619, -3.848], [-3.079, -4.354, -3.848], [-4.618, -7.619, -3.848], [-3.079, 0.0, -3.848], [-4.618, -3.265, -3.848], [0.0, 0.0, -3.848], [-1.539, -3.265, -3.848], [-4.618, -2.177, -2.309], [-6.157, -5.442, -2.309], [-1.539, -2.177, -2.309], [-3.079, -5.442, -2.309], [-4.618, -6.531, -2.309], [-3.079, -1.088, -2.309], [-7.696, -6.531, -2.309], [-6.157, -1.088, -2.309], [-3.079, 0.0, -0.77], [-4.618, -3.265, -0.77], [0.0, 0.0, -0.77], [-1.539, -3.265, -0.77], [-3.079, -4.354, -0.77], [-4.618, -7.619, -0.77], [-6.157, -4.354, -0.77], [-7.696, -7.619, -0.77], [-4.618, -6.531, 0.77], [-3.079, -1.088, 0.77], [-7.696, -6.531, 0.77], [-6.157, -1.088, 0.77], [-1.539, -2.177, 0.77], [-3.079, -5.442, 0.77], [-4.618, -2.177, 0.77], [-6.157, -5.442, 0.77], [-3.079, -4.354, 2.309], [-4.618, -7.619, 2.309], [-6.157, -4.354, 2.309], [-7.696, -7.619, 2.309], [0.0, 0.0, 2.309], [-1.539, -3.265, 2.309], [-3.079, 0.0, 2.309], [-4.618, -3.265, 2.309], [-1.539, -2.177, 3.848], [-3.079, -5.442, 3.848], [-4.618, -2.177, 3.848], [-6.157, -5.442, 3.848], [-7.696, -6.531, 3.848], [-6.157, -1.088, 3.848], [-4.618, -6.531, 3.848], [-3.079, -1.088, 3.848], [0.008, 0.007, 5.376], [-1.54, -3.271, 5.407], [-3.082, 0.001, 5.38], [-4.62, -3.268, 5.386], [-6.15, -4.356, 5.398], [-7.691, -7.607, 5.37], [-3.088, -4.354, 5.386], [-4.618, -7.616, 5.413], [-6.149, -1.096, 6.886], [-3.089, -1.1, 6.897], [-7.698, -6.508, 6.907], [-3.087, -5.451, 6.924], [-4.618, -2.194, 6.938], [-1.535, -2.152, 6.949], [-6.144, -5.448, 6.967], [-4.617, -6.562, 6.994], [-3.039, -4.292, 8.41], [-9.168, -8.701, 8.393], [-7.724, -7.568, 8.376], [-6.275, -8.695, 8.407], [-6.156, -4.296, 8.458], [-4.607, -3.249, 8.483], [-1.503, -3.186, 8.495], [-4.634, -7.724, 8.575], [-6.278, -5.183, 10.222], [-4.928, -6.705, 10.338], [-8.045, -6.575, 10.316], [-4.656, -1.098, 10.274], [-1.57, -0.895, 10.363], [-1.566, -3.737, 10.496], [-4.496, -3.892, 10.598], [-6.294, -8.147, 12.347], [-3.164, -8.15, 12.409], [-6.277, -5.24, 12.406], [-6.18, -2.291, 12.403], [-3.098, -2.296, 12.439], [-3.135, -5.283, 12.533], [-4.676, -3.776, 14.395], [-1.625, -0.877, 14.416], [-7.759, -6.704, 14.403], [-1.604, -3.786, 14.407], [-4.699, -0.87, 14.399], [-4.691, -6.697, 14.38], [-6.228, -5.235, 16.387], [-3.138, -2.336, 16.427], [-3.144, -8.133, 16.416], [-6.237, -2.336, 16.393], [-6.223, -8.133, 16.422], [-3.14, -5.243, 16.422], [-4.683, -3.804, 18.39], [-1.606, -0.866, 18.442], [-7.745, -6.673, 18.416], [-1.616, -3.798, 18.436], [-4.68, -0.87, 18.413], [-4.672, -6.67, 18.425]]}}], "notes_on_the_results": {"notes": ["the search could add or remove atoms at the chemical potentials given, as if from a reservoir, and the interface energy includes what that gained; had the two crystals been their only source, with pure elements left over, the same cells would give 2.04 J/m², or less if those elements reacted in turn"]}, "run_times": ["structure search with the learned potential PET-MAD, 2 runs (132 to 140 atoms): 726 to 983 s each on 16 vCPUs (AMD EPYC).", "r²SCAN relaxation in our DFT code (140 atoms): 56 s on 16 vCPUs (AMD EPYC).", "r²SCAN single point in our DFT code (140 atoms): 186 s on 16 vCPUs (AMD EPYC)."]}